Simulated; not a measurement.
{"material": "amorphous Ti₁O₁.₇₁N₀.₁₉ on InGaP₂", "family": "amorphous insulators on silicon, germanium and other cubic channels", "design": {"channel": "InGaP2", "host": "Ti", "guest": "Ti", "share": 0.5, "nitrogen": 0.1}, "what": "one periodic stack of amorphous Ti₁O₁.₇₁N₀.₁₉ and InGaP₂(001), with two interfaces", "formula": "Ga24In24Ti46N10O89P40", "method": "A stack is periodic, with two abrupt interfaces on InGaP₂(001), and has no native oxide, interlayer, hydrogen or fixed charge. Both of the channel's faces end in Ga and In. The insulator has just enough extra anions to take the electrons of the faces' cut bonds. The channel is an unstrained, ordered cell of eight atoms, and not a random alloy. The insulator was melted and quenched between the faces by the learned potential PET-MAD, with every mass set to 25 u, under restraints that keep the channel whole, its back bonds free of anions, the anions apart and the film unpolarised. Then r²SCAN relaxed it for up to about eight steps at one k-point, with the channel's inner planes held, and lined up the two sides by the potentials at their atoms. The insulator's edges are medians over 6 cells of the glass alone, which PET-MAD quenched and r²SCAN relaxed. They are from PBE0 with 1/ε∞ of exact exchange, in one snapshot of PET-MAD's zero-point and 300 K vibrations. The channel's edges are HSE06's at r²SCAN's lattice, with the valence edge raised as spin–orbit coupling raises r²SCAN's. The code is our DFT code, but for the channel's lattice and spin–orbit shift and the glass's ε∞, which are VASP's.", "check_against_measurements": {"summary": "This method failed its check, against internal photoemission from one group on 12 channels and photoemission from seven groups on silicon. Between channels, a change in the insulator's conduction edge over the channel's valence edge was 0.68 eV off (root mean square), where 0.5 was allowed and predicting no change gives 0.70. A change of insulator was 0.69 eV off for electrons, against 0.64, and 0.87 for holes, against 0.92. Without silica, both were about twice as far off as predicting no change. Against internal photoemission, the conduction edges of insulators other than silica lay 0.5 eV too low on silicon, on average, and 0.5 eV too high on germanium. Barriers for holes were 0.7 eV too high on average, and Al₂O₃'s and HfO₂'s on silicon 0.9 to 2.3 eV too high. Nine of the alloy channels weren't compared, SiGe among them. The channel's gap, which the barrier for electrons subtracts, is unchecked, as are the density, the permittivity and the bonds.", "properties": {}}, "caveats": ["The potential feels no long-range field, and it sets where the ions near the interface end up, and so the interface's dipole. Melting eight pairs again in r²SCAN moved their mean barriers by up to 0.7 eV, and the standard errors leave that out.", "A stack has a gap if r²SCAN gives it over 0.3 eV at its one k-point. The others are averaged in, and the mean is unsound if they are the majority.", "By our own rule, a cell is partly crystallised if its cations' strongest Bragg peak is over half a perfect crystal's. Glassy ones have 0.15 to 0.4 of it, and some lie between.", "The hybrid's gaps of these glasses can miss those of real films by about 2 eV either way. Silica's is 9.9 eV against a measured 8.9 (Afanas'ev and Stesmans, 2000)."], "this_stack": {"electron_barrier_ev": 0.696, "hole_barrier_ev": 1.472, "r2scan_gap_at_one_k_point_ev": 1.949}, "mean_of_all_stacks": {"electron_barrier_ev": 0.315, "hole_barrier_ev": 1.855, "percent_with_a_gap": 100.0}, "partly_crystallised": false, "strongest_bragg_peak_of_the_cations": 0.27, "mean_atom_of_the_channel_faces": {"bonds_to_insulator_anions": 2.125, "bonds_to_insulator_cations": 0.312, "bonds_along_the_face": 0.0, "share_with_under_four_bonds": 0.0}, "largest_force_left_ev_angstrom": 0.207, "quench_ps": 14.1, "structure_from_learned_potential": {"lattice_angstrom": [[11.355, 0.0, 0.0], [0.0, 11.355, 0.0], [0.0, 0.0, 31.313]], "sites_fractional": [["Ga", 0.0009, 0.0032, 0.4415], ["In", 0.2319, 0.2343, 0.4639], ["Ga", 0.9941, 0.4998, 0.4537], ["In", 0.3013, 0.7846, 0.4547], ["Ga", 0.5273, 0.9967, 0.4544], ["In", 0.7562, 0.2679, 0.4591], ["Ga", 0.5219, 0.5239, 0.4527], ["In", 0.7457, 0.7416, 0.4445], ["P", 0.1162, 0.3719, 0.4121], ["P", 0.3925, 0.1311, 0.4172], ["P", 0.1268, 0.8684, 0.4085], ["P", 0.3888, 0.6284, 0.4079], ["P", 0.6177, 0.379, 0.4087], ["P", 0.8812, 0.1395, 0.4054], ["P", 0.6175, 0.8771, 0.4015], ["P", 0.8994, 0.6328, 0.4057], ["Ga", 0.0033, 0.254, 0.3623], ["In", 0.2578, 0.0082, 0.365], ["Ga", 0.009, 0.7551, 0.3608], ["In", 0.2478, 0.4993, 0.3647], ["Ga", 0.5015, 0.2532, 0.3651], ["In", 0.7547, 0.0074, 0.361], ["Ga", 0.5002, 0.7497, 0.3605], ["In", 0.7539, 0.5023, 0.3632], ["P", 0.1144, 0.125, 0.3173], ["P", 0.3856, 0.375, 0.3173], ["P", 0.1144, 0.625, 0.3173], ["P", 0.3856, 0.875, 0.3173], ["P", 0.6144, 0.125, 0.3173], ["P", 0.8856, 0.375, 0.3173], ["P", 0.6144, 0.625, 0.3173], ["P", 0.8856, 0.875, 0.3173], ["Ga", 0.0, 0.0, 0.272], ["In", 0.25, 0.25, 0.272], ["Ga", 0.0, 0.5, 0.272], ["In", 0.25, 0.75, 0.272], ["Ga", 0.5, 0.0, 0.272], ["In", 0.75, 0.25, 0.272], ["Ga", 0.5, 0.5, 0.272], ["In", 0.75, 0.75, 0.272], ["P", 0.1144, 0.375, 0.2266], ["P", 0.3856, 0.125, 0.2266], ["P", 0.1144, 0.875, 0.2266], ["P", 0.3856, 0.625, 0.2266], ["P", 0.6144, 0.375, 0.2266], ["P", 0.8856, 0.125, 0.2266], ["P", 0.6144, 0.875, 0.2266], ["P", 0.8856, 0.625, 0.2266], ["Ga", 0.0, 0.25, 0.1813], ["In", 0.25, 0.0, 0.1813], ["Ga", 0.0, 0.75, 0.1813], ["In", 0.25, 0.5, 0.1813], ["Ga", 0.5, 0.25, 0.1813], ["In", 0.75, 0.0, 0.1813], ["Ga", 0.5, 0.75, 0.1813], ["In", 0.75, 0.5, 0.1813], ["P", 0.1144, 0.125, 0.136], ["P", 0.3856, 0.375, 0.136], ["P", 0.1144, 0.625, 0.136], ["P", 0.3856, 0.875, 0.136], ["P", 0.6144, 0.125, 0.136], ["P", 0.8856, 0.375, 0.136], ["P", 0.6144, 0.625, 0.136], ["P", 0.8856, 0.875, 0.136], ["Ga", 0.0049, 0.0013, 0.089], ["In", 0.2541, 0.244, 0.0906], ["Ga", 0.9982, 0.5037, 0.0932], ["In", 0.2497, 0.7498, 0.0885], ["Ga", 0.4979, 0.0015, 0.0908], ["In", 0.7488, 0.2513, 0.0897], ["Ga", 0.5006, 0.5063, 0.0891], ["In", 0.7462, 0.7506, 0.0915], ["P", 0.1246, 0.3876, 0.052], ["P", 0.3785, 0.1119, 0.0428], ["P", 0.1193, 0.8763, 0.0402], ["P", 0.3897, 0.6324, 0.0397], ["P", 0.6178, 0.3849, 0.0437], ["P", 0.8931, 0.1327, 0.0438], ["P", 0.614, 0.8799, 0.0468], ["P", 0.8795, 0.6211, 0.0488], ["Ga", 0.0115, 0.2753, 0.0059], ["In", 0.2716, 0.9706, 0.9881], ["Ga", 0.9852, 0.7493, 0.0037], ["In", 0.2571, 0.4942, 0.9994], ["Ga", 0.4913, 0.2553, 0.0067], ["In", 0.771, 0.9836, 0.0054], ["Ga", 0.5018, 0.7725, 0.9954], ["In", 0.7778, 0.4809, 0.997], ["O", 0.3694, 0.3349, 0.9789], ["O", 0.2883, 0.0299, 0.5376], ["O", 0.4316, 0.2418, 0.549], ["O", 0.6261, 0.5203, 0.5596], ["O", 0.5053, 0.597, 0.7283], ["O", 0.0718, 0.6645, 0.6648], ["Ti", 0.9952, 0.9379, 0.7018], ["Ti", 0.9823, 0.1952, 0.7689], ["Ti", 0.7176, 0.3107, 0.7232], ["O", 0.295, 0.7977, 0.8951], ["O", 0.6235, 0.0027, 0.8115], ["N", 0.2877, 0.7697, 0.7167], ["O", 0.1672, 0.9776, 0.6871], ["Ti", 0.5228, 0.386, 0.543], ["O", 0.4045, 0.3782, 0.8883], ["N", 0.1788, 0.4505, 0.9393], ["O", 0.0126, 0.8896, 0.6404], ["Ti", 0.1654, 0.8715, 0.8761], ["O", 0.5578, 0.8491, 0.8701], ["Ti", 0.9313, 0.5033, 0.8259], ["O", 0.9977, 0.521, 0.8781], ["N", 0.1503, 0.1967, 0.7989], ["Ti", 0.8622, 0.1355, 0.8704], ["O", 0.5806, 0.7574, 0.5731], ["O", 0.3213, 0.9757, 0.8509], ["Ti", 0.7624, 0.2542, 0.5594], ["N", 0.0173, 0.8034, 0.7364], ["O", 0.7775, 0.4745, 0.8331], ["Ti", 0.5869, 0.7707, 0.5136], ["O", 0.9982, 0.0458, 0.7481], ["Ti", 0.7255, 0.835, 0.6722], ["O", 0.7793, 0.4382, 0.6887], ["O", 0.8063, 0.9766, 0.8662], ["O", 0.0171, 0.3801, 0.8023], ["O", 0.9983, 0.238, 0.882], ["O", 0.1127, 0.7909, 0.8266], ["Ti", 0.2898, 0.9389, 0.7189], ["O", 0.5016, 0.4635, 0.8102], ["Ti", 0.9706, 0.7253, 0.6242], ["O", 0.2175, 0.2259, 0.8899], ["O", 0.4485, 0.4487, 0.4984], ["O", 0.4745, 0.1751, 0.6344], ["Ti", 0.1346, 0.6913, 0.717], ["O", 0.0812, 0.5769, 0.4946], ["Ti", 0.4109, 0.6763, 0.6926], ["O", 0.6997, 0.7185, 0.8042], ["Ti", 0.1502, 0.6442, 0.5396], ["N", 0.6191, 0.639, 0.4792], ["O", 0.0944, 0.3068, 0.7244], ["O", 0.2082, 0.3555, 0.6408], ["Ti", 0.7015, 0.6535, 0.591], ["O", 0.1374, 0.26, 0.5207], ["O", 0.6631, 0.0815, 0.4733], ["O", 0.0468, 0.7192, 0.5744], ["O", 0.1144, 0.0886, 0.4699], ["O", 0.4134, 0.8742, 0.9623], ["Ti", 0.3013, 0.4686, 0.6179], ["N", 0.7465, 0.7076, 0.7139], ["O", 0.248, 0.1035, 0.6147], ["Ti", 0.0777, 0.2907, 0.6657], ["Ti", 0.3526, 0.8942, 0.5439], ["O", 0.4064, 0.1962, 0.8196], ["Ti", 0.5313, 0.1088, 0.7787], ["O", 0.2349, 0.4073, 0.8264], ["O", 0.8698, 0.8718, 0.7981], ["O", 0.6076, 0.5914, 0.8717], ["Ti", 0.045, 0.9073, 0.7976], ["O", 0.8906, 0.1616, 0.8138], ["O", 0.0426, 0.0616, 0.5712], ["Ti", 0.8201, 0.439, 0.6292], ["Ti", 0.035, 0.1406, 0.5206], ["O", 0.1988, 0.9528, 0.7714], ["Ti", 0.0177, 0.5063, 0.9365], ["Ti", 0.6664, 0.5679, 0.701], ["Ti", 0.4675, 0.8754, 0.6266], ["O", 0.1906, 0.9975, 0.9281], ["O", 0.6036, 0.1967, 0.9714], ["O", 0.5291, 0.7576, 0.6637], ["Ti", 0.6956, 0.8785, 0.8372], ["O", 0.8506, 0.4435, 0.4742], ["O", 0.1561, 0.5469, 0.7452], ["Ti", 0.5613, 0.0727, 0.6754], ["O", 0.0218, 0.8363, 0.9046], ["Ti", 0.7675, 0.493, 0.5248], ["Ti", 0.1175, 0.2914, 0.8435], ["Ti", 0.184, 0.3998, 0.7635], ["Ti", 0.2694, 0.0698, 0.8068], ["O", 0.9435, 0.0568, 0.9208], ["Ti", 0.6919, 0.656, 0.9161], ["O", 0.3397, 0.82, 0.5993], ["O", 0.3789, 0.0529, 0.7593], ["N", 0.5796, 0.2636, 0.7608], ["O", 0.7945, 0.7818, 0.6241], ["O", 0.8002, 0.5542, 0.9377], ["Ti", 0.106, 0.0322, 0.6233], ["O", 0.8315, 0.9302, 0.6957], ["O", 0.0309, 0.1374, 0.6568], ["O", 0.3314, 0.573, 0.6598], ["O", 0.5848, 0.0342, 0.7297], ["O", 0.9242, 0.6198, 0.7866], ["N", 0.6677, 0.3273, 0.5182], ["Ti", 0.8457, 0.7429, 0.7643], ["O", 0.5451, 0.4043, 0.6903], ["O", 0.8807, 0.8508, 0.9766], ["Ti", 0.6252, 0.1105, 0.9244], ["O", 0.8799, 0.5851, 0.6185], ["O", 0.6649, 0.5667, 0.64], ["Ti", 0.4238, 0.9067, 0.8937], ["O", 0.449, 0.4096, 0.6041], ["O", 0.7773, 0.7758, 0.892], ["O", 0.9555, 0.3622, 0.6426], ["N", 0.4552, 0.8716, 0.4911], ["O", 0.3415, 0.3776, 0.7543], ["O", 0.0417, 0.6369, 0.9667], ["O", 0.4121, 0.9686, 0.6721], ["O", 0.2487, 0.7645, 0.5188], ["O", 0.2325, 0.5408, 0.5724], ["Ti", 0.392, 0.3551, 0.8318], ["O", 0.6275, 0.9558, 0.6448], ["O", 0.7994, 0.6437, 0.5436], ["Ti", 0.7738, 0.0207, 0.5116], ["O", 0.9235, 0.9783, 0.4932], ["O", 0.0922, 0.0056, 0.8429], ["Ti", 0.2902, 0.3364, 0.9264], ["O", 0.738, 0.0862, 0.5617], ["O", 0.4728, 0.9837, 0.5779], ["N", 0.6923, 0.322, 0.6088], ["O", 0.482, 0.0559, 0.9087], ["O", 0.6019, 0.69, 0.9617], ["O", 0.7163, 0.9901, 0.9435], ["Ti", 0.3814, 0.1235, 0.5819], ["Ti", 0.0937, 0.1273, 0.9196], ["O", 0.8775, 0.1965, 0.5122], ["O", 0.114, 0.1972, 0.9699], ["O", 0.6586, 0.2087, 0.6804], ["O", 0.6726, 0.4758, 0.7552], ["Ti", 0.558, 0.3165, 0.6405], ["O", 0.8548, 0.2534, 0.7381], ["O", 0.7155, 0.8622, 0.5026], ["Ti", 0.6488, 0.5594, 0.8179], ["Ti", 0.5051, 0.4086, 0.7494], ["Ti", 0.8804, 0.8929, 0.9161], ["O", 0.7258, 0.1968, 0.8882], ["O", 0.8526, 0.4058, 0.5633], ["O", 0.9349, 0.3906, 0.9738]]}, "structure_after_r2scan": {"lattice_angstrom": [[11.355, 0.0, 0.0], [0.0, 11.355, 0.0], [0.0, 0.0, 31.313]], "sites_fractional": [["Ga", 0.0006, 0.997, 0.4401], ["In", 0.2316, 0.2273, 0.4653], ["Ga", 0.9935, 0.4919, 0.454], ["In", 0.2981, 0.7783, 0.4543], ["Ga", 0.5252, 0.9887, 0.4541], ["In", 0.7541, 0.257, 0.4589], ["Ga", 0.5193, 0.5166, 0.4533], ["In", 0.7437, 0.7329, 0.4469], ["P", 0.1168, 0.3654, 0.4126], ["P", 0.3926, 0.1279, 0.4175], ["P", 0.1271, 0.8631, 0.4076], ["P", 0.3878, 0.6237, 0.4079], ["P", 0.6174, 0.3747, 0.4091], ["P", 0.8812, 0.1356, 0.405], ["P", 0.6189, 0.8693, 0.402], ["P", 0.8992, 0.6291, 0.4071], ["Ga", 0.0027, 0.2525, 0.3623], ["In", 0.2567, 0.0069, 0.3654], ["Ga", 0.0062, 0.752, 0.3609], ["In", 0.2456, 0.4963, 0.3651], ["Ga", 0.5005, 0.2515, 0.3651], ["In", 0.7518, 0.0039, 0.3614], ["Ga", 0.4986, 0.7471, 0.3608], ["In", 0.7527, 0.5009, 0.3639], ["P", 0.1144, 0.125, 0.3173], ["P", 0.3856, 0.375, 0.3173], ["P", 0.1144, 0.625, 0.3173], ["P", 0.3856, 0.875, 0.3173], ["P", 0.6144, 0.125, 0.3173], ["P", 0.8856, 0.375, 0.3173], ["P", 0.6144, 0.625, 0.3173], ["P", 0.8856, 0.875, 0.3173], ["Ga", 0.0, 0.0, 0.272], ["In", 0.25, 0.25, 0.272], ["Ga", 0.0, 0.5, 0.272], ["In", 0.25, 0.75, 0.272], ["Ga", 0.5, 0.0, 0.272], ["In", 0.75, 0.25, 0.272], ["Ga", 0.5, 0.5, 0.272], ["In", 0.75, 0.75, 0.272], ["P", 0.1144, 0.375, 0.2266], ["P", 0.3856, 0.125, 0.2266], ["P", 0.1144, 0.875, 0.2266], ["P", 0.3856, 0.625, 0.2266], ["P", 0.6144, 0.375, 0.2266], ["P", 0.8856, 0.125, 0.2266], ["P", 0.6144, 0.875, 0.2266], ["P", 0.8856, 0.625, 0.2266], ["Ga", 0.0, 0.25, 0.1813], ["In", 0.25, 0.0, 0.1813], ["Ga", 0.0, 0.75, 0.1813], ["In", 0.25, 0.5, 0.1813], ["Ga", 0.5, 0.25, 0.1813], ["In", 0.75, 0.0, 0.1813], ["Ga", 0.5, 0.75, 0.1813], ["In", 0.75, 0.5, 0.1813], ["P", 0.1144, 0.125, 0.136], ["P", 0.3856, 0.375, 0.136], ["P", 0.1144, 0.625, 0.136], ["P", 0.3856, 0.875, 0.136], ["P", 0.6144, 0.125, 0.136], ["P", 0.8856, 0.375, 0.136], ["P", 0.6144, 0.625, 0.136], ["P", 0.8856, 0.875, 0.136], ["Ga", 0.0029, 0.0009, 0.0891], ["In", 0.2532, 0.2442, 0.0909], ["Ga", 0.9983, 0.5031, 0.0932], ["In", 0.2482, 0.7498, 0.0885], ["Ga", 0.497, 0.0011, 0.0911], ["In", 0.7472, 0.2516, 0.0899], ["Ga", 0.4993, 0.5059, 0.0892], ["In", 0.7455, 0.7509, 0.0914], ["P", 0.122, 0.3852, 0.0513], ["P", 0.3744, 0.1087, 0.0433], ["P", 0.1134, 0.8728, 0.0401], ["P", 0.3853, 0.629, 0.0398], ["P", 0.6142, 0.3823, 0.0433], ["P", 0.8883, 0.1304, 0.0436], ["P", 0.6105, 0.8782, 0.0467], ["P", 0.8764, 0.6171, 0.0489], ["Ga", 0.0068, 0.2717, 0.0062], ["In", 0.2643, 0.9678, 0.9888], ["Ga", 0.9808, 0.7432, 0.003], ["In", 0.2552, 0.4881, 0.9983], ["Ga", 0.4867, 0.2508, 0.0073], ["In", 0.7655, 0.9819, 0.0045], ["Ga", 0.495, 0.7701, 0.9965], ["In", 0.7753, 0.4772, 0.997], ["O", 0.3638, 0.3276, 0.9783], ["O", 0.2848, 0.0285, 0.5347], ["O", 0.4314, 0.2287, 0.5481], ["O", 0.6315, 0.5025, 0.5626], ["O", 0.4971, 0.5803, 0.7287], ["O", 0.0526, 0.6423, 0.6672], ["Ti", 0.9893, 0.923, 0.7037], ["Ti", 0.9706, 0.1814, 0.7697], ["Ti", 0.71, 0.2991, 0.723], ["O", 0.2844, 0.7843, 0.8984], ["O", 0.6128, 0.9842, 0.8125], ["N", 0.264, 0.7511, 0.718], ["O", 0.1548, 0.9674, 0.6896], ["Ti", 0.5222, 0.3706, 0.5432], ["O", 0.398, 0.3619, 0.8871], ["N", 0.1766, 0.4428, 0.9379], ["O", 0.0115, 0.8706, 0.6412], ["Ti", 0.1559, 0.8567, 0.8779], ["O", 0.5468, 0.8328, 0.8724], ["Ti", 0.9204, 0.4847, 0.8261], ["O", 0.9886, 0.5067, 0.8777], ["N", 0.1406, 0.1809, 0.8002], ["Ti", 0.8506, 0.1227, 0.8713], ["O", 0.5738, 0.7393, 0.5719], ["O", 0.3057, 0.9582, 0.8527], ["Ti", 0.7598, 0.2353, 0.5597], ["N", 0.0008, 0.7886, 0.738], ["O", 0.7673, 0.4528, 0.8334], ["Ti", 0.5802, 0.7647, 0.5141], ["O", 0.9852, 0.0308, 0.7499], ["Ti", 0.7282, 0.8261, 0.6713], ["O", 0.7589, 0.4225, 0.6836], ["O", 0.7962, 0.9647, 0.8664], ["O", 0.0078, 0.3619, 0.802], ["O", 0.987, 0.2248, 0.8834], ["O", 0.1033, 0.7761, 0.8285], ["Ti", 0.2752, 0.9207, 0.7216], ["O", 0.4959, 0.4465, 0.81], ["Ti", 0.9633, 0.7114, 0.6249], ["O", 0.2064, 0.2127, 0.8915], ["O", 0.4503, 0.4376, 0.4991], ["O", 0.4703, 0.1568, 0.6337], ["Ti", 0.1133, 0.6715, 0.7196], ["O", 0.082, 0.5642, 0.4958], ["Ti", 0.3837, 0.6485, 0.6954], ["O", 0.6884, 0.6999, 0.8051], ["Ti", 0.1508, 0.6313, 0.5404], ["N", 0.6119, 0.6335, 0.4802], ["O", 0.0967, 0.2851, 0.7247], ["O", 0.2128, 0.3245, 0.6371], ["Ti", 0.6919, 0.6348, 0.5913], ["O", 0.1352, 0.2484, 0.5224], ["O", 0.6638, 0.0706, 0.4727], ["O", 0.0423, 0.6966, 0.576], ["O", 0.112, 0.0839, 0.4689], ["O", 0.4055, 0.8706, 0.9632], ["Ti", 0.2994, 0.4473, 0.6172], ["N", 0.7379, 0.6997, 0.7142], ["O", 0.2442, 0.0803, 0.6148], ["Ti", 0.0842, 0.2713, 0.6661], ["Ti", 0.3414, 0.8889, 0.5429], ["O", 0.3959, 0.1789, 0.8201], ["Ti", 0.5213, 0.0925, 0.7799], ["O", 0.2243, 0.3909, 0.8279], ["O", 0.8567, 0.8536, 0.8002], ["O", 0.5961, 0.5745, 0.8725], ["Ti", 0.031, 0.8918, 0.8005], ["O", 0.878, 0.1512, 0.8143], ["O", 0.0406, 0.0402, 0.5701], ["Ti", 0.8304, 0.4156, 0.6277], ["Ti", 0.0355, 0.1279, 0.5207], ["O", 0.185, 0.9366, 0.7734], ["Ti", 0.0178, 0.4981, 0.936], ["Ti", 0.6551, 0.5573, 0.7008], ["Ti", 0.4349, 0.8638, 0.6293], ["O", 0.1784, 0.9863, 0.9291], ["O", 0.5942, 0.1851, 0.9716], ["O", 0.4712, 0.7339, 0.66], ["Ti", 0.6874, 0.8624, 0.8388], ["O", 0.8516, 0.4323, 0.475], ["O", 0.1449, 0.5281, 0.748], ["Ti", 0.5506, 0.0537, 0.6767], ["O", 0.01, 0.8237, 0.9056], ["Ti", 0.7737, 0.4782, 0.5264], ["Ti", 0.107, 0.2746, 0.8449], ["Ti", 0.1749, 0.3815, 0.7656], ["Ti", 0.2592, 0.0532, 0.8081], ["O", 0.9303, 0.0456, 0.9223], ["Ti", 0.6768, 0.6479, 0.9162], ["O", 0.3086, 0.8208, 0.5982], ["O", 0.3681, 0.0315, 0.7616], ["N", 0.5713, 0.2454, 0.7606], ["O", 0.7974, 0.7736, 0.6231], ["O", 0.7839, 0.5478, 0.9374], ["Ti", 0.1, 0.0133, 0.6226], ["O", 0.8275, 0.929, 0.6925], ["O", 0.0252, 0.1264, 0.6534], ["O", 0.3068, 0.5402, 0.6638], ["O", 0.5732, 0.018, 0.731], ["O", 0.9139, 0.5995, 0.7862], ["N", 0.6675, 0.3128, 0.5184], ["Ti", 0.8308, 0.7244, 0.7663], ["O", 0.5326, 0.385, 0.6902], ["O", 0.8713, 0.8428, 0.9771], ["Ti", 0.6129, 0.099, 0.9246], ["O", 0.8563, 0.5698, 0.6202], ["O", 0.6346, 0.5863, 0.6438], ["Ti", 0.4141, 0.8934, 0.8958], ["O", 0.4493, 0.3942, 0.6043], ["O", 0.7667, 0.7647, 0.8914], ["O", 0.9684, 0.3603, 0.6462], ["N", 0.4492, 0.8657, 0.4909], ["O", 0.3351, 0.3601, 0.7582], ["O", 0.0363, 0.6299, 0.9659], ["O", 0.3944, 0.9596, 0.6756], ["O", 0.2436, 0.7543, 0.518], ["O", 0.2364, 0.5262, 0.5722], ["Ti", 0.3823, 0.3386, 0.8304], ["O", 0.6067, 0.9253, 0.6482], ["O", 0.8016, 0.6261, 0.5433], ["Ti", 0.7746, 0.0082, 0.5104], ["O", 0.9223, 0.9645, 0.4906], ["O", 0.0746, 0.9903, 0.8447], ["Ti", 0.2849, 0.3248, 0.9259], ["O", 0.7357, 0.0704, 0.5612], ["O", 0.4607, 0.9686, 0.5784], ["N", 0.6927, 0.3015, 0.6094], ["O", 0.4695, 0.0453, 0.9081], ["O", 0.5894, 0.6855, 0.9617], ["O", 0.7033, 0.9778, 0.9432], ["Ti", 0.375, 0.1113, 0.5814], ["Ti", 0.0818, 0.1153, 0.9215], ["O", 0.878, 0.1805, 0.5127], ["O", 0.1061, 0.1858, 0.9715], ["O", 0.6495, 0.1892, 0.6814], ["O", 0.6663, 0.455, 0.7538], ["Ti", 0.557, 0.2962, 0.6409], ["O", 0.8513, 0.2463, 0.7366], ["O", 0.7128, 0.8522, 0.5034], ["Ti", 0.6385, 0.5405, 0.8195], ["Ti", 0.4972, 0.3916, 0.749], ["Ti", 0.8694, 0.881, 0.9169], ["O", 0.7143, 0.1837, 0.8883], ["O", 0.857, 0.3837, 0.5648], ["O", 0.9326, 0.3872, 0.9729]]}, "definitions": "The barrier for holes is the channel's valence edge less the insulator's, and that for electrons is the insulator's conduction edge less the channel's. By our own rule, the glass's valence edge passes over one filled level for every 20 anions, which in oxides usually puts it 0.2 to 0.7 eV under the highest, and with nitrogen can put it further. Its conduction edge passes over up to as many empty levels that are spread over fewer than ten atoms.", "run_times": ["r²SCAN and HSE06 on the channel's crystal in our DFT code (8 atoms): 85 s on 16 vCPUs (Intel Xeon).", "melt, quench and vibrations of the glass with PET-MAD, 6 runs (105 atoms): 2,280 to 2,873 s each on 4 vCPUs (AMD EPYC).", "r²SCAN relaxation of the glass in our DFT code, 6 runs (105 atoms): 161 to 489 s each on 16 vCPUs (AMD EPYC).", "levels of the glass in our DFT code, once with HSE06 and twice with dielectric-dependent PBE0, 6 runs (105 atoms): 326 to 529 s each on 16 vCPUs (AMD EPYC, Intel Xeon).", "melt and quench of the insulator on the channel with PET-MAD, 10 runs (233 atoms): 961 to 1,650 s each on 16 vCPUs (AMD EPYC).", "r²SCAN relaxation of the stack in our DFT code, 10 runs (233 atoms): 138 to 471 s each on 16 vCPUs (AMD EPYC, Intel Xeon)."]}